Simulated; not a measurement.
{"formula": "TiTa6W5", "space_group": "Immm", "property": "Bader charges", "method": {"name": "r²SCAN, with Bader's analysis of the density", "program": "our DFT code", "known_error": "In our tests on over 100 crystals, our DFT code's and VASP's mean charges of an element differed by 0.01 e in the median, and by about 0.3 e at most, in perchlorates, where our DFT code's match a calculation with all the electrons."}, "notes": ["Sites are numbered by element in the order of the structure's list, and are given only where an element's atoms differ by 0.05 e or more.", "A Bader charge is not an oxidation state: in a salt it's usually smaller, and in an alloy it also counts how the atoms share the space.", "Our own script averages the atoms' charges, and gives any maximum of the density on a bond between two like atoms of a non-metal or metalloid to those atoms.", "Electrons between the atoms, as in an electride, count as an atom's unless the density has a maximum there.", "The values leave out spin–orbit coupling."], "structure": {"cell": {"a": 4.56, "b": 6.47, "c": 13.746}, "sites": [["Ti", "2a", 0, 0, 0], ["Ta", "4h", 0, 0.2452, 0.5], ["Ta", "8l", 0, 0.2526, 0.1684], ["W", "2d", 0.5, 0, 0.5], ["W", "4i", 0, 0, 0.3324], ["W", "4j", 0.5, 0, 0.1627]], "relaxed_in": "r²SCAN", "starting_structure": "a calculated one from the Alexandria database"}, "values": {"mean_charges_e": {"Ti": 1.12, "Ta": 0.54, "W": -0.87}, "charges_of_unlike_sites_e": {"Ta1": 0.46, "Ta2": 0.58, "W1": -0.95, "W2": -0.71, "W3": -1.0}, "mean_basin_volumes_Å3": {"Ti": 10.6, "Ta": 15.6, "W": 19.7}}, "ground_state": {"method": "r²SCAN", "program": "our DFT code", "energy_above_hull_meV_per_atom": 13, "magnetic_order": "none"}, "run_times": {"this_property": ["Our DFT code, r²SCAN single point with Bader charges (12 atoms, 480 k-points): 26 s on 16 vCPUs (AMD EPYC)."]}}